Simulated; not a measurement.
{"formula": "RbSO2F", "space_group": "P2_1/m", "property": "spin–orbit splittings at the band edges", "method": {"name": "r²SCAN with spin–orbit coupling", "program": "dft", "known_error": "In our tests on 11 semiconductors with no atom heavier than tellurium, r²SCAN's split-off energies were typically 5% under the measured ones (in Carrier and Wei, arXiv:cond-mat/0403409), while its gaps are usually too narrow, and its spin splittings have had only one test against measurement (Sakano et al., arXiv:1205.3005)."}, "notes": ["The bands, and so the gap, were made self-consistent with spin–orbit coupling, with no atom moved.", "The crystal has an inversion, which with time reversal keeps every level twofold, so no band's spins are split.", "Coordinates of k are in the reciprocal axes of the conventional cell.", "The remaining notes are on the crystal's structure and ground state.", "The gap in r²SCAN is typically 20 to 30% too narrow, by our tests."], "structure": {"cell": {"a": 4.78, "b": 5.918, "c": 7.058, "beta": 106.19}, "sites": [["Rb", "2e", 0.1623, 0.25, 0.2852], ["S", "2e", 0.3966, 0.25, 0.8243], ["O", "4f", 0.3308, 0.0447, 0.7026], ["F", "2e", 0.7831, 0.25, 0.8737]], "relaxed_in": "r²SCAN", "starting_structure": "a calculated one from the Materials Project"}, "values": {"r²SCAN_gap_without_the_coupling_eV": 4.63, "r²SCAN_gap_with_the_coupling_eV": 4.63, "valence_top_at": "near k = (0.5, 0.25, −0.5)", "conduction_bottom_at": "zone-boundary point k = (0.5, 0, −0.5)", "valence_spin_splitting_meV": 0, "valence_spin_splitting_coefficient_α_eV_Å": 0, "conduction_spin_splitting_meV": 0, "conduction_spin_splitting_coefficient_α_eV_Å": 0}, "ground_state": {"method": "r²SCAN", "program": "dft", "energy_above_hull_meV_per_atom": 53, "magnetic_order": "none"}, "notes_on_the_results": {"notes": ["Without the coupling, neither edge is a threefold level that lies clear of the other bands, so no split-off energy is given."]}, "run_times": {"this_property": ["r²SCAN+SOC single point with band energies (10 atoms, 48 k-points, with a search for the band edges over many further k-points): 9 s on 16 vCPUs (AMD EPYC)."]}}